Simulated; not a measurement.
{"formula": "AlN", "space_group": "P6_3mc", "property": "the band gap in LAK, TASK, mTASK or HLE17, semilocal stand-ins for a hybrid", "method": {"name": "a meta-GGA made for gaps, starting from the crystal as relaxed in r²SCAN", "program": "VASP 6.6.1", "settings": {"functional": "TASK"}, "run_in": "TASK", "in_general": "Each meta-GGA is self-consistent on the ground state's structure and magnetic order, without spin–orbit coupling. In our tests against measured gaps, mean errors for s–p semiconductors and wide-gap insulators were: TASK +0.1 and −0.5 eV, mTASK +0.4 and +0.5, LAK −0.2 and −2.4, HLE17 −0.3 and −1.7, and r²SCAN −0.6 and −2.5. All were low for oxides with empty d shells, and TASK averaged −0.7 in oxides and fluorides. VASP gives the levels, and our own scripts find the band edges. Any check in GPAW calls Libxc through a wrapper of our own for LAK and HLE17, and makes some of its PAW files afresh."}, "structure": {"cell": {"a": 3.107, "c": 4.978}, "sites": [["Al", "2b", "1/3", "2/3", 0], ["N", "2b", "1/3", "2/3", 0.3816]], "relaxed_in": "r²SCAN", "starting_structure": "a measured one from the Crystallography Open Database"}, "values": {"band_gap_in_TASK_in_eV": 5.89, "excess_of_the_least_direct_gap_over_the_band_gap_in_TASK_in_eV": 0}, "notes_on_the_results": {"notes": ["Band gap in TASK, by VASP, on the structure that r²SCAN gave: 5.89 eV, direct, at Γ.", "Band gap in r²SCAN itself, by our DFT code in the ground state: 4.88 eV, direct, at Γ."]}, "run_times": {"this_calculation": ["VASP, TASK ground state and band-edge search (4 atoms, 320 k-points): 21 s on 16 vCPUs (Intel Xeon)."]}}